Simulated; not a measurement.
{"formula": "Cs3PCl7", "space_group": "P4/mbm", "property": "Bader charges", "method": {"name": "r²SCAN+rVV10, with Bader's analysis of the density", "program": "our DFT code", "known_error": "In our tests on over 100 crystals, our DFT code's and VASP's mean charges of an element differed by 0.01 e in the median, and by about 0.3 e at most, in perchlorates, where our DFT code's match a calculation with all the electrons."}, "notes": ["Sites are numbered by element in the order of the structure's list, and are given only where an element's atoms differ by 0.05 e or more.", "A Bader charge is not an oxidation state: in a salt it's usually smaller, and in an alloy it also counts how the atoms share the space.", "Our own script averages the atoms' charges, and gives any maximum of the density on a bond between two like atoms of a non-metal or metalloid to those atoms.", "The remaining notes are on the crystal's structure and ground state.", "r²SCAN+rVV10 can choose the wrong magnetic order, or give one to a crystal that really has none."], "caution": "The crystal's structure or ground state is in some doubt; see the notes after the results.", "structure": {"cell": {"a": 9.764, "c": 7.143}, "sites": [["Cs", "2a", 0, 0, 0], ["Cs", "4h", 0.1793, 0.6793, 0.5], ["P", "2d", 0, 0.5, 0], ["Cl", "2b", 0, 0, 0.5], ["Cl", "4g", 0.1641, 0.6641, 0], ["Cl", "8k", 0.383, 0.883, 0.2267]], "relaxed_in": "r²SCAN+rVV10", "starting_structure": "a calculated one from the Alexandria database"}, "values": {"mean_charges_e": {"Cs": 0.88, "P": 1.48, "Cl": -0.59}, "charges_of_unlike_sites_e": {"Cl1": -0.86, "Cl2": -0.53, "Cl3": -0.55}, "mean_basin_volumes_Å3": {"Cs": 37.8, "P": 9.7, "Cl": 31.1}}, "ground_state": {"method": "r²SCAN+rVV10", "program": "our DFT code", "energy_above_hull_meV_per_atom": 34, "magnetic_order": "antiferromagnetic"}, "notes_on_the_results": {"notes": ["The remaining notes are on the crystal's structure and ground state.", "In r²SCAN+rVV10, a gap as narrow as this crystal's is often half the real one, or less."]}, "run_times": {"this_property": ["Our DFT code, r²SCAN+rVV10 single point with Bader charges (44 atoms, 36 k-points, spin-polarised): 92 s on 16 vCPUs (Intel Xeon)."]}}